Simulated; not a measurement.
{"formula": "CaLa2Bi2", "space_group": "P4/mbm", "property": "Bader charges", "method": {"name": "r²SCAN+rVV10, with Bader's analysis of the density", "program": "our DFT code", "known_error": "In our tests on over 100 crystals, our DFT code's and VASP's mean charges of an element differed by 0.01 e in the median, and by about 0.3 e at most, in perchlorates, where our DFT code's match a calculation with all the electrons."}, "notes": ["A Bader charge is not an oxidation state: in a salt it's usually smaller, and in an alloy it also counts how the atoms share the space.", "Our own script averages the atoms' charges, and gives any maximum of the density on a bond between two like atoms of a non-metal or metalloid to those atoms.", "Electrons between the atoms, as in an electride, count as an atom's unless the density has a maximum there.", "The values leave out spin–orbit coupling."], "caution": "Some of these results are doubtful; see the notes after them.", "values": {"mean_charges_e": {"Ca": null, "La": 1.29, "Bi": -1.72}, "mean_basin_volumes_Å3": {"Ca": 17.9, "La": 27.8, "Bi": 44.5}, "electrons_outside_the_atoms_per_formula_unit": null}, "structure": {"cell": {"a": 8.683, "c": 4.479}, "sites": [["Ca", "2a", 0, 0, 0], ["La", "4h", 0.1527, 0.6527, 0.5], ["Bi", "4g", 0.3474, 0.8474, 0]], "relaxed_in": "r²SCAN+rVV10", "starting_structure": "a calculated one from the Open Quantum Materials Database"}, "ground_state": {"method": "r²SCAN+rVV10", "program": "our DFT code", "energy_above_hull_meV_per_atom": 5, "magnetic_order": "none"}, "notes_on_the_results": {"notes": ["The density has maxima away from the nuclei, whose 0.37 electrons per formula unit belong to no atom.", "Some are so faint that a small change of the density could remove them. Ca has +1.24 e with them and about +0.87 without, so its charge is not settled.", "The basins leave out 4% of the cell, where the density is under 0.001 electrons per bohr³ or belongs to no atom."]}, "run_times": {"this_property": ["Our DFT code, r²SCAN+rVV10 single point with Bader charges (10 atoms, 252 k-points): 38 s on 4 vCPUs (AMD EPYC)."]}}